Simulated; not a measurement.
{"material": "amorphous SiO₂/largely crystalline HfO₂ with an oxide layer of 75% Ge and 25% In", "family": "dipole layers between amorphous silica and largely crystalline hafnia", "design": {"dopant": "In", "codopant": "Ge", "share": 75}, "added_cations_1e14_per_cm2": {"Ge": 5.44, "In": 1.81}, "method": "Learned potentials made this structure. NEP89 quenched the two films, and PET-MAD relaxed them, and then, with every mass set to 25 u, melted the middle of the stack at 5000 K, held it at 3200 K for 4.5 ps, cooled it to 1400 K in 9 ps and then to 100 K, and relaxed it. r²SCAN at 500 eV (PAW, Γ point, dipole correction) then relaxed it for up to 12 steps, towards 0.12 eV/Å. Atoms tagged 0 stayed where the potentials put them, and those tagged 2 moved as one body. The undoped stacks' and crystalline oxides' values were calculated beforehand in the DFT code, with the same PAW files. A threshold shift is the vacuum step of a blank, which is the same stack with a layer of HfO₂, less this stack's.", "check_against_measurements": "This method missed its check: for six elements, differences between mean shifts were 0.32 V off, where 0.25 was allowed and predicting no change gives 0.44. That supports a large change's direction, and not its size. The other quantities are unchecked. No measured shift was compared for Ge. No measured shift was compared for In.", "limits": "There is no silicon channel, gate metal or fixed charge, and the layer was put at the interface by hand. The potentials have no explicit long-range electrostatics. PET-MAD's energies favour large dipoles more than r²SCAN's do, so it probably exaggerates differences between layers. The slab's free faces can set its gap. The melt's height is fixed by an assumed volume for each oxide, which the added thickness mostly repeats.", "note": "This is one small glass. Its step scatters from glass to glass by 0.6 to 1.2 V, depending on the layer, so only the mean of many is a prediction. A state's shares are as the DFT code divides it among the atoms, and another division would give other shares.", "zero_of_the_shifts": "The blank only adds HfO₂ to HfO₂, which should shift nothing, yet its vacuum step lies 0.26 ± 0.05 V from that of the stack with no layer, for an unknown cause. So the zero of these shifts is unsure by about that much, and those from the blank were mostly more negative than the measured ones. This layer's mean shift is negative from the blank and positive from the stack with no layer, so the calculation doesn't show which way it moves a threshold.", "threshold_shift_of_all_cells_V": {"mean": -0.107, "standard_error": 0.071, "cells": 124, "mean_from_the_stack_with_no_layer": 0.168}, "r2SCAN": {"vacuum_step_hafnia_less_silica_eV": -2.2, "slab_gap_eV": 3.359, "highest_filled_state_shares": {"O": 0.95, "Si": 0.01, "Hf": 0.03, "Ge": 0.01, "In": 0.01}, "lowest_empty_state_shares": {"O": 0.5, "Si": 0.0, "Hf": 0.13, "Ge": 0.04, "In": 0.32}, "threshold_shift_V": 0.272, "largest_force_left_eV_per_angstrom": 0.289, "dopants": {"Ge": {"effective_coordination_number": 3.97, "oxygen_bond_angstrom": 1.751, "share_of_its_oxygens_on_Si": 0.29, "share_of_its_oxygens_on_Hf": 0.52}, "In": {"effective_coordination_number": 5.5, "oxygen_bond_angstrom": 2.185, "share_of_its_oxygens_on_Si": 0.11, "share_of_its_oxygens_on_Hf": 0.78}}, "Si_O_Si_bridges": 44, "oxygens_on_one_Si": 8, "O_O_bonds": 0}, "structure_from_the_learned_potentials": {"cell_angstrom": [10.5, 10.5, 29.0], "elements": "O O O O Si O O Si Si Si O O Si O O O O Si Si O O O O O Si Si O Si O O O O O Si Si Si O Si Si Si Si O O O O O O Si O O O O O O O O O O Si Si Si O O Si O O Si O O O Si O O O O O Hf O O Hf O O O O Hf O O O O O O O Hf O Hf O Hf O O Hf O O Hf Hf Hf Hf O Hf Hf O O Hf O O Hf O O O O O O Hf Hf O Hf O O O O O Hf Hf Hf O O Hf O Hf O O Hf O O O O O O O O Ge O O O O In O O O O Ge Ge In Ge Ge O O Ge", "tags": "10110100000110001001000101100101011111111000110110010101111011101001000121111222212212211111221112221112111221121212212121112112121222221221122211111111111111111111111", "positions_angstrom": [[10.202, 7.686, 9.412], [8.428, 9.501, 7.394], [1.144, 2.684, 9.608], [0.485, 7.93, 15.4], [6.46, 1.243, 5.918], [9.125, 7.837, 11.68], [7.334, 5.438, 5.634], [0.918, 10.482, 6.432], [5.293, 10.36, 8.162], [8.407, 6.592, 6.093], [3.147, 2.494, 6.001], [7.338, 9.48, 12.468], [7.614, 8.31, 11.344], [2.041, 4.934, 5.971], [6.105, 4.55, 7.884], [6.341, 0.931, 7.51], [4.985, 10.451, 9.732], [0.314, 2.493, 8.244], [7.405, 8.448, 8.089], [2.297, 8.253, 9.463], [0.814, 1.424, 7.154], [8.409, 8.034, 5.262], [5.873, 8.886, 7.701], [6.742, 6.953, 11.606], [0.693, 5.272, 6.838], [4.123, 0.506, 11.005], [6.86, 0.494, 14.702], [3.574, 0.929, 6.046], [9.287, 2.164, 8.638], [5.247, 2.748, 9.661], [3.861, 0.274, 7.522], [3.05, 1.675, 10.797], [2.281, 0.068, 5.534], [1.038, 7.902, 8.513], [3.111, 8.212, 10.865], [1.77, 5.658, 12.221], [4.985, 5.27, 10.072], [9.77, 6.743, 10.673], [8.953, 1.736, 10.152], [7.976, 10.332, 13.736], [10.393, 0.725, 12.267], [7.872, 6.982, 7.585], [10.147, 10.115, 5.483], [5.003, 0.852, 5.248], [4.61, 7.717, 10.57], [8.642, 5.583, 10.348], [0.218, 3.897, 7.503], [6.179, 2.3, 10.922], [0.96, 1.949, 12.266], [9.927, 5.966, 6.068], [1.153, 6.205, 8.066], [3.306, 9.697, 11.541], [7.592, 0.254, 5.257], [0.568, 9.871, 12.897], [3.555, 4.084, 8.011], [7.396, 1.413, 10.328], [2.494, 7.091, 11.838], [6.754, 3.654, 11.638], [1.834, 2.694, 11.084], [6.264, 4.364, 6.252], [5.279, 6.391, 11.197], [9.875, 0.511, 10.725], [0.386, 5.883, 11.41], [4.898, 4.13, 8.925], [1.717, 5.57, 13.801], [6.743, 2.852, 5.803], [3.355, 4.049, 6.386], [2.253, 4.201, 11.551], [0.94, 9.397, 7.636], [4.732, 4.597, 5.697], [8.635, 9.6, 5.785], [7.482, 8.634, 9.737], [4.518, 9.491, 21.937], [7.863, 8.666, 17.34], [9.967, 9.683, 18.482], [0.742, 0.826, 20.024], [9.783, 4.44, 17.738], [7.287, 0.745, 23.697], [1.989, 9.489, 21.731], [0.747, 2.491, 23.319], [7.287, 7.747, 23.708], [0.715, 4.483, 19.3], [7.287, 4.24, 23.703], [4.844, 4.245, 23.745], [2.935, 10.087, 16.338], [4.843, 7.739, 23.748], [4.522, 2.493, 21.932], [8.217, 7.68, 20.11], [8.536, 0.75, 20.024], [6.085, 0.294, 19.708], [3.082, 6.017, 17.914], [5.101, 3.02, 16.497], [5.992, 2.492, 23.326], [9.765, 9.491, 21.94], [4.098, 4.086, 18.079], [4.458, 5.916, 15.493], [6.931, 2.201, 19.601], [4.845, 0.744, 23.748], [7.238, 6.0, 21.748], [5.99, 9.491, 23.329], [8.25, 6.566, 15.213], [3.136, 8.0, 20.079], [7.566, 9.302, 19.17], [0.742, 5.992, 23.322], [1.721, 2.647, 19.622], [1.301, 9.283, 19.765], [3.312, 0.695, 20.211], [3.404, 7.741, 22.217], [5.986, 5.992, 23.329], [3.128, 4.305, 20.056], [0.563, 7.49, 19.542], [8.651, 7.743, 22.23], [5.725, 5.597, 18.278], [7.237, 9.493, 21.744], [7.26, 5.928, 19.508], [4.521, 5.994, 21.929], [10.099, 4.245, 23.75], [8.157, 4.118, 19.81], [2.04, 7.745, 23.695], [2.926, 2.424, 18.186], [9.767, 5.995, 21.936], [1.947, 6.1, 19.594], [4.382, 9.796, 19.324], [10.349, 2.397, 18.199], [3.407, 4.243, 22.214], [8.949, 3.921, 15.995], [8.572, 6.036, 18.002], [1.994, 2.494, 21.731], [5.757, 8.228, 18.952], [2.04, 4.238, 23.688], [6.002, 1.188, 16.348], [3.409, 0.742, 22.214], [8.655, 4.244, 22.228], [10.1, 0.743, 23.748], [9.77, 2.495, 21.936], [0.745, 9.489, 23.321], [4.86, 10.362, 17.343], [8.657, 0.743, 22.226], [2.04, 0.74, 23.685], [7.376, 1.581, 17.706], [9.274, 7.466, 16.555], [1.991, 5.998, 21.735], [10.098, 7.74, 23.752], [7.242, 2.497, 21.742], [5.296, 1.296, 11.858], [8.953, 9.412, 14.728], [4.11, 3.558, 13.848], [1.178, 0.037, 15.546], [9.344, 3.003, 11.083], [8.245, 4.886, 14.727], [8.994, 4.775, 13.154], [2.623, 4.0, 16.244], [3.412, 8.213, 16.043], [9.023, 0.964, 13.158], [4.84, 7.182, 17.222], [5.404, 3.228, 19.29], [3.832, 1.148, 15.311], [2.475, 9.727, 18.229], [4.712, 5.878, 12.621], [9.892, 0.875, 18.877], [5.04, 5.039, 14.094], [2.147, 6.147, 15.703], [3.636, 2.895, 15.374], [8.388, 4.348, 11.584], [0.327, 5.897, 16.88], [6.606, 4.39, 14.456], [0.233, 9.448, 14.569]]}, "structure_after_r2SCAN": {"cell_angstrom": [10.5, 10.5, 29.0], "elements": "O O O O Si O O Si Si Si O O Si O O O O Si Si O O O O O Si Si O Si O O O O O Si Si Si O Si Si Si Si O O O O O O Si O O O O O O O O O O Si Si Si O O Si O O Si O O O Si O O O O O Hf O O Hf O O O O Hf O O O O O O O Hf O Hf O Hf O O Hf O O Hf Hf Hf Hf O Hf Hf O O Hf O O Hf O O O O O O Hf Hf O Hf O O O O O Hf Hf Hf O O Hf O Hf O O Hf O O O O O O O O Ge O O O O In O O O O Ge Ge In Ge Ge O O Ge", "tags": "10110100000110001001000101100101011111111000110110010101111011101001000121111222212212211111221112221112111221121212212121112112121222221221122211111111111111111111111", "positions_angstrom": [[10.113, 7.693, 9.283], [8.428, 9.501, 7.394], [1.137, 2.611, 9.608], [0.242, 7.716, 15.428], [6.46, 1.243, 5.918], [9.091, 7.694, 11.585], [7.334, 5.438, 5.634], [0.918, 10.482, 6.432], [5.293, 10.36, 8.162], [8.407, 6.592, 6.093], [3.147, 2.494, 6.001], [7.252, 9.376, 12.336], [7.584, 8.192, 11.28], [2.041, 4.934, 5.971], [6.105, 4.55, 7.884], [6.341, 0.931, 7.51], [4.953, 10.389, 9.73], [0.314, 2.493, 8.244], [7.405, 8.448, 8.089], [2.215, 8.241, 9.514], [0.814, 1.424, 7.154], [8.409, 8.034, 5.262], [5.873, 8.886, 7.701], [6.712, 6.841, 11.543], [0.693, 5.272, 6.838], [4.105, 0.429, 11.012], [6.652, 0.373, 14.451], [3.574, 0.929, 6.046], [9.287, 2.164, 8.638], [5.205, 2.715, 9.622], [3.861, 0.274, 7.522], [3.035, 1.595, 10.804], [2.281, 0.068, 5.534], [1.012, 7.904, 8.49], [3.036, 8.157, 10.902], [1.629, 5.565, 12.078], [4.92, 5.245, 10.068], [9.704, 6.669, 10.483], [8.927, 1.698, 10.128], [7.85, 10.233, 13.59], [10.323, 0.56, 12.222], [7.872, 6.982, 7.585], [10.147, 10.115, 5.483], [5.003, 0.852, 5.248], [4.537, 7.674, 10.598], [8.573, 5.519, 10.132], [0.218, 3.897, 7.503], [6.138, 2.248, 10.87], [0.928, 1.76, 12.244], [9.927, 5.966, 6.068], [1.153, 6.205, 8.066], [3.28, 9.635, 11.592], [7.592, 0.254, 5.257], [0.382, 9.628, 12.805], [3.555, 4.084, 8.011], [7.364, 1.383, 10.274], [2.404, 7.011, 11.846], [6.7, 3.619, 11.567], [1.792, 2.572, 11.086], [6.264, 4.364, 6.252], [5.22, 6.348, 11.187], [9.82, 0.442, 10.669], [0.376, 5.788, 11.09], [4.898, 4.13, 8.925], [1.351, 5.46, 13.631], [6.743, 2.852, 5.803], [3.355, 4.049, 6.386], [2.174, 4.09, 11.537], [0.94, 9.397, 7.636], [4.732, 4.597, 5.697], [8.635, 9.6, 5.785], [7.455, 8.593, 9.714], [3.992, 9.055, 21.556], [7.393, 8.25, 17.229], [9.722, 9.294, 17.85], [0.209, 0.371, 19.611], [9.495, 4.007, 17.423], [6.76, 0.308, 23.316], [1.462, 9.053, 21.35], [0.22, 2.055, 22.938], [6.76, 7.311, 23.328], [0.24, 3.962, 19.103], [6.76, 3.804, 23.322], [4.317, 3.809, 23.364], [2.668, 9.782, 15.95], [4.317, 7.303, 23.367], [3.996, 2.057, 21.551], [7.748, 7.252, 19.783], [8.081, 0.235, 19.588], [5.556, -0.01, 19.421], [2.769, 5.687, 17.601], [4.789, 2.743, 16.185], [5.465, 2.056, 22.945], [9.239, 9.054, 21.559], [3.691, 3.742, 17.739], [4.2, 5.533, 15.337], [6.502, 1.834, 19.256], [4.318, 0.308, 23.367], [6.711, 5.564, 21.367], [5.464, 9.055, 22.948], [8.244, 6.452, 15.236], [2.574, 7.604, 19.696], [6.945, 8.899, 19.01], [0.215, 5.556, 22.941], [1.309, 2.143, 19.232], [0.873, 8.895, 19.329], [2.74, 0.327, 19.835], [2.877, 7.305, 21.836], [5.46, 5.556, 22.948], [2.666, 3.919, 19.648], [0.014, 7.153, 19.006], [8.124, 7.307, 21.849], [5.385, 5.255, 17.972], [6.71, 9.057, 21.363], [6.893, 5.455, 19.187], [3.994, 5.557, 21.548], [9.572, 3.809, 23.369], [7.736, 3.652, 19.55], [1.514, 7.309, 23.314], [2.533, 2.05, 17.783], [9.24, 5.559, 21.555], [1.377, 5.669, 19.075], [3.881, 9.478, 18.941], [9.937, 1.955, 17.782], [2.88, 3.807, 21.833], [8.921, 3.725, 15.579], [8.3, 5.583, 17.785], [1.467, 2.058, 21.35], [5.181, 7.896, 18.733], [1.514, 3.802, 23.307], [5.651, 0.929, 16.024], [2.882, 0.306, 21.833], [8.128, 3.808, 21.848], [9.573, 0.307, 23.367], [9.243, 2.059, 21.555], [0.219, 9.053, 22.94], [4.519, 10.064, 17.015], [8.13, 0.307, 21.845], [1.513, 0.303, 23.304], [7.04, 1.27, 17.381], [9.125, 7.266, 16.767], [1.464, 5.562, 21.354], [9.571, 7.304, 23.372], [6.716, 2.061, 21.361], [5.289, 1.238, 11.83], [8.71, 9.281, 14.622], [4.04, 3.326, 13.56], [0.896, -0.147, 15.336], [9.304, 2.954, 11.094], [8.162, 4.878, 14.518], [8.842, 4.976, 12.929], [2.293, 3.671, 15.855], [3.151, 7.897, 15.694], [8.942, 0.846, 13.083], [4.549, 6.862, 16.926], [5.009, 2.886, 18.949], [3.571, 0.87, 14.931], [2.099, 9.376, 17.811], [4.644, 5.837, 12.603], [9.41, 0.423, 18.385], [4.938, 4.796, 13.941], [1.882, 5.906, 15.502], [3.369, 2.624, 14.997], [8.314, 4.334, 11.414], [0.234, 5.517, 16.957], [6.528, 4.29, 14.38], [-0.045, 9.173, 14.471]]}, "run_times": ["melt and quench of 2 cells with the learned potential PET-MAD, 64 runs (167 atoms): 2,345 to 8,513 s each on 4 vCPUs (AMD EPYC, Intel Xeon).", "r²SCAN relaxation, 126 runs (167 atoms): 116 to 744 s each on 16 vCPUs (AMD EPYC, Intel Xeon).", "HSE06 single point, 4 runs (167 atoms): 436 to 985 s each on 16 vCPUs (AMD EPYC, Intel Xeon).", "r²SCAN relaxation (167 atoms): 988 s on 16 vCPUs (Intel Xeon)."]}